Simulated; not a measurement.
{"formula": "Ba2Mn2PO3F7", "space_group": "P2_1/c", "property": "refractive index and optical absorption", "method": {"name": "r²SCAN+U by independent particles, moved to HSE06's gap, without excitons, local fields, phonons or spin–orbit coupling", "program": "dft", "known_error": "We have no test on magnets, and in our tests on 54 other crystals with direct gaps over 1.2 eV, it missed the refractive index measured below the gap by 3% on average."}, "notes": ["In a magnet one shift for all transitions is crude, and those within an ion's own shell, which colour many such crystals, are missing.", "The onsets share the error of HSE06's gap. We have no test on such salts of divalent manganese, and in our tests on ten ionic halides without moments, to which it gave 4 to 6 eV, HSE06 was 1.1 to 2.6 eV narrower than the measured band gap.", "The remaining notes are on the crystal's structure and ground state.", "In our tests on five chlorides and bromides, the gap in r²SCAN with a U was up to 1.5 eV too narrow. We have tested no fluoride, whose gap may be several eV too narrow.", "r²SCAN+U can choose the wrong magnetic order, or give one to a crystal that really has none."], "values": {"refractive_index_at_long_wavelengths": 1.56, "electronic_permittivity": 2.43, "refractive_index_at_589_nm": 1.57, "refractive_index_at_589_nm_by_polarisation": {"along b": 1.56, "perpendicular to the ab plane": 1.57, "along a": 1.58}, "birefringence_at_long_wavelengths": 0.021, "birefringence_at_589_nm": 0.022, "abbe_number": 76, "onset_of_direct_absorption_at_1_per_μm_eV": 6.3, "onset_above_band_gap_eV": 0.96, "onset_of_direct_absorption_at_10_per_μm_eV": 8.62, "direct_absorption_at_589_nm_per_μm": 0, "efficiency_of_an_ideal_solar_cell_0.5_μm_thick_by_direct_absorption_percent": 0.0}, "structure": {"cell": {"a": 12.29, "b": 7.579, "c": 9.83, "beta": 102.67}, "sites": [["Ba", "4e", 0.0872, 0.1132, 0.3443], ["Ba", "4e", 0.4107, 0.142, 0.1451], ["Mn", "4e", 0.1137, 0.635, 0.5214], ["Mn", "4e", 0.386, 0.6214, 0.0224], ["P", "4e", 0.2505, 0.6153, 0.2767], ["O", "4e", 0.1447, 0.6527, 0.1704], ["O", "4e", 0.2521, 0.6953, 0.4204], ["O", "4e", 0.3573, 0.6463, 0.2299], ["F", "4e", -0.0003, 0.1902, 0.596], ["F", "4e", 0.0273, 0.0602, 0.8822], ["F", "4e", 0.21, 0.038, 0.1592], ["F", "4e", 0.2476, 0.0917, 0.8057], ["F", "4e", 0.2897, 0.1041, 0.4928], ["F", "4e", 0.4773, 0.554, 0.8697], ["F", "4e", 0.5018, 0.1688, 0.9208]], "relaxed_in": "r²SCAN+U (U = 1.7 eV on Mn)", "starting_structure": "a calculated one from the Open Quantum Materials Database"}, "ground_state": {"method": "r²SCAN+U", "program": "dft", "energy_above_hull_meV_per_atom": 0, "magnetic_order": "antiferromagnetic"}, "notes_on_the_results": {"notes": ["Every transition is moved up by 1.07 eV, which makes the least direct gap 5.35 eV, as in HSE06. That is also its band gap, to within 0.02 eV.", "The transition across r²SCAN+U's least direct gap, at Γ, is forbidden or nearly so: its Kane energy 2|p|²/m is under 0.01 eV. The first transition at that point whose mean Kane energy is 1 eV or more lies 3.04 eV higher.", "Direct absorption that is under 1 per μm, but can still matter in a thick piece, begins at the least direct gap of 5.35 eV.", "Some polarisation reaches 1 per μm at 6.21 eV, and at 6.36 eV all of them do, a spread of 0.15 eV. The first polarisation lies at 31° from a and the last at 24° from c, 70° apart.", "Up to 12 eV, the mean ε₂, smoothed by 0.1 eV, has a peak of 3.0 at 11.4 eV."]}, "run_times": {"this_property": ["HSE06 single point with band energies (60 atoms, 8 k-points, bands at 4 k-points, spin-polarised): 2.2 min on 32 vCPUs (Intel Xeon).", "r²SCAN+U single point with independent-particle optics (60 atoms, 48 k-points, 510 bands, k·p interpolation between the k-points, spin-polarised): 10 min on 16 vCPUs (Intel Xeon).", "r²SCAN+U single point with independent-particle optics (60 atoms, 48 k-points, 1 k-point for the optics, 185 empty bands, spin-polarised): 11 min on 16 vCPUs (Intel Xeon).", "Together these used 6.9 vCPU-hours."]}}